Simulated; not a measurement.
{"formula": "Ca3Pt2P3", "space_group": "Cmcm", "property": "orbital make-up of the electronic states", "method": {"name": "r²SCAN, with Löwdin's projections of the states", "program": "our DFT code", "known_error": "In our tests on 61 crystals, our DFT code and VASP agreed within 0.05 eV on a centre and 1 point on a share nine times in ten, but another choice of orbitals often changes a share by 10 to 60% of itself, and typically moves a centre by 0.1 eV, or by 0.3 for an early metal's d and 0.7 for a metal's p."}, "notes": ["Our DFT code projects the states on free atoms' orbitals, made orthogonal by Löwdin's method, and our own script averages over energy, so counts and shares are approximate.", "A shell's centre is the mean energy of the middle 80% of its filled states, over all its element's atoms, and its marks are the means around their 10% and 90% points. Its count includes its share of the bonds, so a formally empty shell has one too.", "Energies are from the Fermi level, and states are counted down to −12 eV, or −17 for P 3p. A shell may have gaps between its marks, so its centre is a mean and needn't be a level. Weight in a distant band can pull a mark far out, and the centre too.", "Densities of states are of both spins, and are converged to about 5%, except beside narrow peaks and in dips. Those at the Fermi level are averaged over about 0.1 eV, so beside a steep edge they take in its tail.", "The rest of the states lies in shells that aren't named, such as most elements' outer s, or in no orbital, as between the atoms. Most metals' empty p shells aren't projected on, so their neighbours' counts and shares take in part of that weight.", "The empty d shell of Ca is projected on for the shares, and not for the counts.", "The d shell of Ca is wide enough to take in part of the neighbours' states, so its weight at the Fermi level can be too high.", "These states are calculated without spin–orbit coupling, which would split Pt 5d."], "structure": {"cell": {"a": 4.14, "b": 10.553, "c": 14.848}, "sites": [["Ca", "4c", 0, 0.0606, 0.25], ["Ca", "8f", 0, 0.3501, 0.0957], ["Pt", "8f", 0, 0.3641, 0.6161], ["P", "4c", 0, 0.7699, 0.25], ["P", "8f", 0, 0.0737, 0.054]], "relaxed_in": "r²SCAN", "starting_structure": "a calculated one from the Alexandria database"}, "values": {"filled_shells": {"Pt 5d": {"electrons_per_atom": 9.2, "centre_eV": -3.73, "lower_mark_eV": -5.6, "upper_mark_eV": -1.7}, "P 3p": {"electrons_per_atom": 4.2, "centre_eV": -3.63, "lower_mark_eV": -6.6, "upper_mark_eV": -0.8}}, "states_at_the_fermi_level_per_eV_per_atom": 0.25, "mean_states_per_eV_per_atom_in_ranges_from_the_fermi_level": {"−1.5 to 0 eV": 0.44, "−0.3 to 0 eV": 0.3, "0 to 0.3 eV": 0.17, "0 to 1.5 eV": 0.27}, "shares_at_the_fermi_level_percent": {"P 3p": 43, "Pt 5d": 25, "Ca 3d": 23, "the rest": 9}, "states_at_the_fermi_level_per_eV_per_atom_of_its_element": {"Ca 3d": 0.16, "Pt 5d": 0.25, "P 3p": 0.29}}, "ground_state": {"method": "r²SCAN", "program": "our DFT code", "energy_above_hull_meV_per_atom": 49, "magnetic_order": "none"}, "notes_on_the_results": {"notes": ["Within 1.5 eV of the Fermi level the density of states, per eV and atom and averaged over about 0.1 eV, is highest (0.73) at −1.45 eV. Within 1.5 eV of the Fermi level it is lowest (0.074) at +0.40 eV."]}, "run_times": {"this_property": ["Our DFT code, r²SCAN single point with density of states, 2 runs (16 atoms, 243 k-points, 1,445-point k-mesh for the density of states): 48 to 55 s each on 16 vCPUs (AMD EPYC).", "Of these, the runs added for the analysis of the shells (methods run: r²SCAN) used 15 vCPU-minutes.", "Of these, the runs added for the analysis of the Fermi level (methods run: r²SCAN) used 13 vCPU-minutes.", "A calculation may also rest on runs that weren't added for it."]}}